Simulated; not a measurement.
{"formula": "Y3Co4Si4", "space_group": "I-43m", "property": "Bader charges", "method": {"name": "r²SCAN, with Bader's analysis of the density", "program": "our DFT code", "known_error": "In our tests on over 100 crystals, our DFT code's and VASP's mean charges of an element differed by 0.01 e in the median, and by about 0.3 e at most, in perchlorates, where our DFT code's match a calculation with all the electrons."}, "notes": ["A Bader charge is not an oxidation state: in a salt it's usually smaller, and in an alloy it also counts how the atoms share the space.", "Our own script averages the atoms' charges, and gives any maximum of the density on a bond between two like atoms of a non-metal or metalloid to those atoms.", "Electrons between the atoms, as in an electride, count as an atom's unless the density has a maximum there.", "The remaining notes are on the crystal's structure and ground state.", "r²SCAN puts the magnetic metals Cr, Fe and Co too low in energy beside many of their compounds, so one that has been made can seem unstable, most of all where that element is among its competing phases.", "r²SCAN can give a metal moments that are too large, or that the real one lacks, and can choose the wrong order."], "values": {"mean_charges_e": {"Y": 1.64, "Co": -0.73, "Si": -0.5}, "mean_basin_volumes_Å3": {"Y": 15.3, "Co": 14.5, "Si": 18.4}}, "structure": {"cell": {"a": 7.085}, "sites": [["Y", "6b", 0, 0.5, 0.5], ["Co", "8c", 0.1319, 0.1319, 0.1319], ["Si", "8c", 0.3124, 0.3124, 0.3124]], "relaxed_in": "r²SCAN", "starting_structure": "a calculated one from the Alexandria database"}, "ground_state": {"method": "r²SCAN", "program": "our DFT code", "energy_above_hull_meV_per_atom": 51, "magnetic_order": "antiferromagnetic"}, "run_times": {"this_property": ["Our DFT code, r²SCAN single point with Bader charges (22 atoms, 256 k-points, spin-polarised): 51 s on 16 vCPUs (Intel Xeon)."]}}